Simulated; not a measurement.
{"reaction": "SiCl4 + HF → SiFCl3 + HCl", "what": "Exchange of Cl in silicon tetrachloride with HF, in the gas", "about": "Each species is calculated as one uncharged molecule in vacuum, in its lowest form found, whatever its form in a real solid, liquid or vapour. Molecules are chosen to fill series, and some have never been made.", "series": ["Exchange of Cl in MCl4 with HF, in the gas", "Exchange of X in SiCl3X with HF, in the gas", "Exchange of X in SiX4 with HF, in the gas", "Exchange of Cl in SiCl3Z with HF, in the gas", "Exchange of Cl in SiClZ3 with HF, in the gas", "Exchange of Cl in SiCl4 with a co-reactant, in the gas"], "method": {"program": "The DFT code, in Gaussian basis sets, with all electrons and scalar relativity (X2C).", "structures": "Shapes, conformers and spins were searched with the learned potential OrbMol-v2. The lowest few of each spin were then relaxed in PBE0-D3(BJ), which also gave the harmonic vibrations. That used x2c-TZVPPall on C and H, and the energies' basis on other atoms.", "energies": "Single points on those structures, each with a search for lower electronic states, in x2c-TZVPPall (quadruple zeta from K on) with added diffuse functions, and with no counterpoise correction. Open shells are unrestricted, and so is a singlet where that lowers it. Each species has the spin that is lowest in ωB97M-V, which is the main method. ωB97M(2) is a double hybrid.", "CCSD(T)": "On restricted Hartree–Fock orbitals, in x2c-TZVPPall, plus MP2's change on going to x2c-QZVPPall with added diffuse functions. Hf to Hg instead have cc-pwCVTZ-PP and cc-pwCVQZ-PP, with core potentials. The valence is correlated, with any shells just under it, and the rest is frozen. It isn't extrapolated to a complete basis.", "thermal_terms": "An ideal gas at 1 bar, of rigid rotors with PBE0-D3(BJ)'s unscaled harmonic vibrations. The entropy of modes under about 100 cm⁻¹ is damped by Grimme's formula. Only one conformer counts, so entropies and free energies of floppy molecules are rough. All the methods share these terms, and the spin–orbit shift.", "charges_and_bond_orders": "Intrinsic charges and spin populations come from the DFT code's own form of intrinsic atomic orbitals, and bond orders are Wiberg–Mayer indices in similar orbitals.", "spin_orbit_coupling": "Only degenerate radicals' first-order lowering is counted, from their PBE0 orbitals, or for a free atom from the DFT code's built-in PBE atom."}, "check_against_measurements": "On 30 measured exchange enthalpies (nearly all the mean, per ligand, of replacing all of a centre's halides, methyls or hydrides with HF or water), ωB97M-V is off by a mean of 5 kJ/mol (11%), and passes the marks that were set beforehand. Its changes between like molecules are 19% off, and 58 of the 58 clear ones have the right sign. The other methods' mean errors are PBE0-D3(BJ) 15% on 32, r²SCAN-D4 10% on 32, ωB97M(2) 9.7%, CCSD(T) 7.6%. Cases that the two ωB97M functionals were probably fitted to don't count for those.", "check_of_the_search": "Of 139 random reactions that were searched again, with 2.5 times the effort and other random starts, 0 of 263 species and 2 of 32 saddles came out over 4 kJ/mol lower. The largest fall in a barrier was 41 kJ/mol (13%). The reaction enthalpies moved by a mean of 0.1 kJ/mol (0.04%). That leaves out 1 whose repeat hadn't ended.", "products_less_reactants": {"enthalpy_at_298_K_kJ_per_mol": {"ωB97M-V": -51.3, "PBE0-D3(BJ)": -42.9, "r²SCAN-D4": -54.0, "ωB97M(2)": -51.8, "CCSD(T)": -53.8}, "agreement": "The 5 values agree on its sign. They span 11 kJ/mol, or 22% of ωB97M-V's.", "its_parts_kJ_per_mol": {"ωB97M-V electronic energy": -46.7, "spin–orbit shift": 0.0, "PBE0-D3(BJ) zero-point energy": -3.5, "heating to 298 K": -1.1}, "PBE0-D3(BJ)_entropy_at_298_K_J_per_mol_K": 13, "ωB97M-V_Gibbs_energy_at_1_bar_kJ_per_mol": {"298 K": -55, "500 K": -58, "700 K": -60}, "D3(BJ)_dispersion's_part_of_PBE0's_value_kJ_per_mol": 4.8}, "barrier": {"path": "One step, in the reactant's spin, in which one molecule of the co-reactant binds to the centre, and passes a hydrogen to the leaving ligand's donor atom. No other mechanism was searched, and one may be faster. Any complex of the two reactants isn't calculated here. Where a Lewis acid meets a base such as NH3 or H2O, the barrier from their complex can be higher by 100 kJ/mol or more.", "search": "It's the lowest found in 16 tries with the learned potential OrbMol-v2, refined in PBE0-D3(BJ). It was followed downhill to both sides in PBE0-D3(BJ) too.", "check_against_measurements": "This kind of step is unchecked, as the check had no such case. A check on 9 measured activation energies (of β-hydride elimination from alkyls of B, Al and Ga, and of the decay of SiH4, Si2H6 and GeH4) missed its marks, as only 5 gave a saddle in PBE0. With ωB97M-V added for such saddles, 9 of the same cases give one, and ωB97M-V is off by a mean of 10 kJ/mol (6.3%), and most on Si2H6, whose saddle lies under its products. Its changes between like molecules are 83% off, and too few are clear for a verdict.", "from_the_separate_reactants_to_the_saddle_without_tunnelling": {"enthalpy_at_298_K_kJ_per_mol": {"ωB97M-V": 119.3, "PBE0-D3(BJ)": 116.2, "r²SCAN-D4": 104.3, "ωB97M(2)": 127.7, "CCSD(T)": 132.2}, "agreement": "The 5 values agree on its sign. They span 28 kJ/mol, or 23% of ωB97M-V's.", "its_parts_kJ_per_mol": {"ωB97M-V electronic energy": 128.5, "spin–orbit shift": 0.0, "PBE0-D3(BJ) zero-point energy": -4.2, "heating to 298 K": -5.0}, "PBE0-D3(BJ)_entropy_at_298_K_J_per_mol_K": -124, "ωB97M-V_Gibbs_energy_at_1_bar_kJ_per_mol": {"298 K": 156, "500 K": 183, "700 K": 209}, "D3(BJ)_dispersion's_part_of_PBE0's_value_kJ_per_mol": -5.3}, "saddle_in_PBE0-D3(BJ)": {"imaginary_wavenumber_cm⁻¹": 670, "breaking": [{"bond": "F–H", "length_Å": 1.241, "order": 0.28}, {"bond": "Si–Cl", "length_Å": 2.387, "order": 0.46}], "forming": [{"bond": "Cl–H", "length_Å": 1.454, "order": 0.58}, {"bond": "Si–F", "length_Å": 1.801, "order": 0.4}], "moving_hydrogen's_intrinsic_charge_e": 0.34, "centre's_intrinsic_charge_e": 1.25, "atoms_Å": "Si 0.000 0.000 0.000; Cl 1.699 -0.626 -0.924; Cl 0.610 1.872 0.643; Cl -0.351 -0.572 2.290; Cl -1.601 0.523 -1.139; F -0.596 -1.698 0.082; H -0.649 -1.612 1.319"}}, "rates": {"method": "Transition-state theory for this one path, with no tunnelling or recrossing, for a free precursor molecule in 100 Pa of the co-reactant. It's capped where the step or its reverse would outrun the collisions of hard spheres 5 Å across. Where the two bind by over about 90 kJ/mol, most of the precursor can be held as their complex, and reacts more slowly than this. It's the forward rate alone, in the high-pressure limit, so a small molecule at a reactor's pressure can be far slower, and a surface far faster. The rates aren't checked against measurements, and an error of 10 kJ/mol changes one 8-fold at 300 °C. The methods share their entropies, whose error can be tenfold too, and isn't in the spread.", "200 °C": {"log10_of_the_rate_per_s": {"ωB97M-V": -9.8, "PBE0-D3(BJ)": -9.5, "r²SCAN-D4": -8.1, "ωB97M(2)": -10.7, "CCSD(T)": -11.2}, "spread_across_methods_in_powers_of_ten": 3.1, "in_ωB97M-V": {"set_by": "the saddle", "ΔH_kJ_per_mol": 119, "log10_of_the_prefactor_of_exp(−ΔH/RT)_per_s": 3.3}}, "300 °C": {"log10_of_the_rate_per_s": {"ωB97M-V": -7.5, "PBE0-D3(BJ)": -7.2, "r²SCAN-D4": -6.1, "ωB97M(2)": -8.2, "CCSD(T)": -8.6}, "spread_across_methods_in_powers_of_ten": 2.5, "in_ωB97M-V": {"set_by": "the saddle", "ΔH_kJ_per_mol": 119, "log10_of_the_prefactor_of_exp(−ΔH/RT)_per_s": 3.4}}, "400 °C": {"log10_of_the_rate_per_s": {"ωB97M-V": -5.8, "PBE0-D3(BJ)": -5.6, "r²SCAN-D4": -4.7, "ωB97M(2)": -6.5, "CCSD(T)": -6.8}, "spread_across_methods_in_powers_of_ten": 2.2, "in_ωB97M-V": {"set_by": "the saddle", "ΔH_kJ_per_mol": 119, "log10_of_the_prefactor_of_exp(−ΔH/RT)_per_s": 3.4}}}, "species": [{"species": "SiCl4", "name": "silicon tetrachloride", "formula": "Cl4Si", "spin": "singlet", "starts_relaxed": {"by the learned potential": 16, "by DFT, until clearly higher": 3}, "in_PBE0-D3(BJ)": {"bonds_to_the_centre": [{"ligand": "Cl", "count": 4, "distances_Å": {"Si–Cl": 2.022}, "bond_order": 0.91, "relaxed_force_constant_N_per_m": 307, "ligand's_intrinsic_charge_e": -0.28}], "angles_degrees": {"Cl–Si–Cl": [109, 110]}, "centre's_charge_e": {"intrinsic": 1.13, "Bader": 2.96}, "dipole_moment_D": 0.0, "highest_filled_level_eV": -9.56, "orbital_gap_eV": 8.68, "zero_point_energy_kJ_per_mol": 19.2, "entropy_at_298_K_J_per_mol_K": 332, "strongest_harmonic_infrared_bands_[cm⁻¹,km/mol]": [[216, 16], [619, 517]], "atoms_Å": "Si 0.000 0.000 0.000; Cl 1.470 -1.113 -0.829; Cl 0.622 1.916 0.169; Cl -0.445 -0.730 1.832; Cl -1.647 -0.074 -1.170"}}, {"species": "HF", "name": "hydrogen fluoride", "formula": "HF", "smiles": "F", "spin": "singlet"}, {"species": "SiFCl3", "name": "trichlorofluorosilane", "formula": "Cl3FSi", "spin": "singlet", "starts_relaxed": {"by the learned potential": 16, "by DFT, until clearly higher": 3}, "in_PBE0-D3(BJ)": {"bonds_to_the_centre": [{"ligand": "F", "count": 1, "distances_Å": {"Si–F": 1.575}, "bond_order": 0.66, "relaxed_force_constant_N_per_m": 575, "ligand's_intrinsic_charge_e": -0.54}, {"ligand": "Cl", "count": 3, "distances_Å": {"Si–Cl": 2.014}, "bond_order": 0.93, "relaxed_force_constant_N_per_m": 320, "ligand's_intrinsic_charge_e": -0.28}], "angles_degrees": {"Cl–Si–Cl": [111], "Cl–Si–F": [108]}, "centre's_charge_e": {"intrinsic": 1.4, "Bader": 3.07}, "dipole_moment_D": 0.56, "highest_filled_level_eV": -9.64, "orbital_gap_eV": 8.96, "zero_point_energy_kJ_per_mol": 22.6, "entropy_at_298_K_J_per_mol_K": 332, "strongest_harmonic_infrared_bands_[cm⁻¹,km/mol]": [[231, 4], [274, 29], [462, 5], [638, 441], [936, 136]], "atoms_Å": "Si 0.000 0.000 0.000; F 1.144 -0.869 -0.645; Cl 0.651 1.901 0.144; Cl -0.413 -0.747 1.825; Cl -1.621 -0.102 -1.192"}}, {"species": "HCl", "name": "hydrogen chloride", "formula": "HCl", "smiles": "Cl", "spin": "singlet"}], "run_times": ["search over shapes, conformers and spins, with the learned potential OrbMol-v2, 4 runs (2 to 5 atoms): 9 to 17 s each on 4 vCPUs (AMD EPYC, Intel Xeon).", "PBE0-D3(BJ) relaxations and vibrations, in the DFT code, 4 runs (2 to 5 atoms): 4 to 87 s each on 4 vCPUs (AMD EPYC).", "single points in four functionals, with PBE0's charges and bond orders, in the DFT code, 5 runs (2 to 7 atoms): 8 to 30 s each on 4 vCPUs (AMD EPYC).", "CCSD(T) in a triple-zeta basis, and MP2 in a quadruple-zeta one, in the DFT code, 2 runs (5 atoms): 12 to 15 s each on 8 vCPUs (AMD EPYC).", "CCSD(T) in a triple-zeta basis, and MP2 in a quadruple-zeta one, in the DFT code, 2 runs (2 atoms): 3 s each on 4 vCPUs (AMD EPYC).", "search for the saddle point, with the learned potential OrbMol-v2 (7 atoms): 60 s on 4 vCPUs (AMD EPYC).", "PBE0-D3(BJ) saddle search and vibrations, in the DFT code (7 atoms): 255 s on 4 vCPUs (AMD EPYC).", "CCSD(T) in a triple-zeta basis, and MP2 in a quadruple-zeta one, in the DFT code (7 atoms): 19 s on 16 vCPUs (AMD EPYC)."]}